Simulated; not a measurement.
{"formula": "CaCr2O7", "space_group": "P2_1", "property": "electric field gradients and quadrupole couplings", "method": {"name": "r²SCAN", "program": "dft", "known_error": "In our tests on 74 crystals, 83 quadrupole couplings of various elements lay typically 10% from the measured ones, and within 25% four times in five, though small ones can be far off."}, "notes": ["The gradients are for atoms at rest. Vzz is the tensor's principal value of largest size. A coupling is the size of eQVzz/h, for the isotope's tabulated quadrupole moment Q (Stone, IAEA, INDC(NDS)-0833, 2021). A site's number counts its element's sites in the structure's order.", "The remaining notes are on the crystal's structure and ground state.", "In a chromate or an alkali metal's vanadate, the gap in r²SCAN can be too wide, as four were by 15 to 23% in our tests."], "caution": "Some of these results are doubtful; see the notes after them.", "values": {"sites": {"Ca": {"Vzz_1e21_V_per_m2": 2.29, "asymmetry": 0.77, "isotope": "43Ca", "quadrupole_coupling_size_MHz": 2.26, "highest_NQR_line_MHz": 0.454}, "Cr1": {"Vzz_1e21_V_per_m2": -2.23, "asymmetry": 0.33, "isotope": "53Cr", "quadrupole_coupling_size_MHz": 8.09, "highest_NQR_line_MHz": 4.12}, "Cr2": {"Vzz_1e21_V_per_m2": 5.79, "asymmetry": 0.2, "isotope": "53Cr", "quadrupole_coupling_size_MHz": 21.0, "highest_NQR_line_MHz": 10.6}, "O1": {"Vzz_1e21_V_per_m2": 3.51, "asymmetry": 0.99, "isotope": "17O", "quadrupole_coupling_size_MHz": 2.17, "highest_NQR_line_MHz": 0.575}, "O2": {"Vzz_1e21_V_per_m2": -2.91, "asymmetry": 0.75, "Vzz_axis": "along b", "isotope": "17O", "quadrupole_coupling_size_MHz": 1.8, "highest_NQR_line_MHz": 0.497}, "O3": {"Vzz_1e21_V_per_m2": -5.73, "asymmetry": 0.55, "Vzz_axis": "at 86° to its shortest bond (to Cr)", "isotope": "17O", "quadrupole_coupling_size_MHz": 3.55, "highest_NQR_line_MHz": 1.01}, "O4": {"Vzz_1e21_V_per_m2": 3.74, "asymmetry": 0.9, "Vzz_axis": "towards a neighbouring Cr", "isotope": "17O", "quadrupole_coupling_size_MHz": 2.32, "highest_NQR_line_MHz": 0.622}, "O5": {"Vzz_1e21_V_per_m2": 5.78, "asymmetry": 0.41, "Vzz_axis": "at 21° to its shortest bond (to Cr)", "isotope": "17O", "quadrupole_coupling_size_MHz": 3.58, "highest_NQR_line_MHz": 1.04}, "O6": {"Vzz_1e21_V_per_m2": -4.9, "asymmetry": 0.92, "Vzz_axis": "at 89° to its shortest bond (to Cr)", "isotope": "17O", "quadrupole_coupling_size_MHz": 3.03, "highest_NQR_line_MHz": 0.813}, "O7": {"Vzz_1e21_V_per_m2": -5.7, "asymmetry": 0.6, "Vzz_axis": "at 85° to its shortest bond (to Cr)", "isotope": "17O", "quadrupole_coupling_size_MHz": 3.53, "highest_NQR_line_MHz": 0.997}}}, "structure": {"cell": {"a": 7.214, "b": 7.249, "c": 6.744, "beta": 104.86}, "sites": [["Ca", "2a", 0.0325, 0, 0.1294], ["Cr", "2a", 0.0872, 0.502, 0.3526], ["Cr", "2a", 0.4291, 0.587, 0.7512], ["O", "2a", 0.0364, 0.6785, 0.1978], ["O", "2a", 0.0466, 0.9976, 0.492], ["O", "2a", 0.2919, 0.5148, 0.8904], ["O", "2a", 0.052, 0.3227, 0.2019], ["O", "2a", 0.32, 0.51, 0.4936], ["O", "2a", 0.435, 0.8035, 0.7506], ["O", "2a", 0.3572, 1.0007, 0.1752]], "relaxed_in": "r²SCAN", "starting_structure": "a calculated one from the Materials Project"}, "ground_state": {"method": "r²SCAN", "program": "dft", "energy_above_hull_meV_per_atom": 41, "magnetic_order": "none"}, "notes_on_the_results": {"notes": ["By Löwdin's projections, O3's p orbital along the axis of Vzz holds 1.67 electrons, and the two across it 1.51 each on average; O5's p orbital along the axis of Vzz holds 1.51 electrons, and the two across it 1.64 each on average; O7's p orbital along the axis of Vzz holds 1.68 electrons, and the two across it 1.52 each on average. These counts move charge from anions to cations, so they compare only between sites with like neighbours, and to about 0.03 electron. In our tests an imbalance of under 0.2 electron followed the gradient poorly.", "Where the asymmetry is near 1, Vzz's sign and axis say little.", "The remaining notes are on the crystal's structure and ground state.", "The crystal's relaxation moved far from the starting structure."]}, "run_times": {"this_property": ["r²SCAN single point with electric field gradients (20 atoms, 120 k-points): 21 s on 16 vCPUs (AMD EPYC).", "r²SCAN single point (20 atoms, 120 k-points): 35 s on 16 vCPUs (Intel Xeon).", "Together these used 15 vCPU-minutes."]}}